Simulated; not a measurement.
{"formula": "PdPtAuAl", "space_group": "P4mm", "property": "plasma frequency and Fermi velocity", "method": {"name": "r²SCAN", "program": "The DFT code and BoltzTraP2 26.3.1", "known_error": "In our tests on 28 metals, its plasma frequencies missed the measured ones by 13% in the median and were mostly too high, most of all in the magnets Fe and FeSn, at 1.7 and 2.6 times the measured."}, "notes": ["BoltzTraP2 interpolated the bands from 315 irreducible k-points. The sums over the Fermi surface are at 300 K, without spin–orbit coupling. The plasma frequency is Drude's, unscreened. All electrons are taken to have one mean free path λ, which isn't calculated. Correlations that make electrons heavier are left out."], "values": {"plasma_frequency_eV": 6.98, "rms_fermi_velocity_1e5_m_per_s": 10.1, "resistivity_times_mean_free_path_1e-16_ohm_m2": 10.8, "lowest_plasma_frequency_eV": 6.57, "highest_plasma_frequency_eV": 7.75, "resistivity_times_mean_free_path_along_best_axis_1e-16_ohm_m2": 8.95, "resistivity_times_mean_free_path_along_worst_axis_1e-16_ohm_m2": 12.1}, "structure": {"cell": {"a": 2.903, "c": 7.22}, "sites": [["Pd", "1a", 0, 0, 0], ["Pt", "1a", 0, 0, 0.4301], ["Au", "1b", 0.5, 0.5, 0.7203], ["Al", "1b", 0.5, 0.5, 0.2168]], "relaxed_in": "r²SCAN", "starting_structure": "a calculated one from the Alexandria database"}, "ground_state": {"method": "r²SCAN", "program": "dft", "energy_above_hull_meV_per_atom": 26, "magnetic_order": "none"}, "notes_on_the_results": {"notes": ["The plasma frequency is 6.57 eV in the ab plane and 7.75 along c, with a root mean square of 6.98. On their own k-mesh, these sums have 0.28 states per eV and atom at the Fermi level.", "The resistivity times λ is 12.1 × 10⁻¹⁶ Ω m² in the ab plane and 8.95 along c, with a harmonic mean of 10.8."]}, "run_times": {"this_property": ["r²SCAN single point with band energies, 3 runs (4 atoms, 726 k-points): from 12 s (bands at 126 k-points) to 17 s (bands at 320 k-points) on 4 vCPUs (AMD EPYC), summing to 46 s.", "BoltzTraP2, band interpolation and Boltzmann transport, 2 runs (4 atoms, 5 bands): 9 s (126 irreducible k-points) and 9 s (315 irreducible k-points) on 4 vCPUs (AMD EPYC).", "Together these used 4.3 vCPU-minutes."]}}